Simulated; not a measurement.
{"formula": "CaMg3Pt2", "space_group": "C2/m", "property": "electric field gradients and quadrupole couplings", "method": {"name": "r²SCAN", "program": "dft", "known_error": "These runs use's own PAW data, which differ from the ground state's."}, "notes": ["The gradients are for atoms at rest. Vzz is the tensor's principal value of largest size. A coupling is the size of eQVzz/h, for the isotope's tabulated quadrupole moment Q (Stone, IAEA, INDC(NDS)-0833, 2021). A site's number counts its element's sites in the structure's order.", "Spin–orbit coupling is left out, which can move the gradients at and beside Pt. In our tests it moved some heavy elements' by next to nothing, and Bi's in Bi₂Se₃ by over half."], "caution": "Some of these results are doubtful; see the notes after them.", "values": {"sites": {"Ca1": {"Vzz_1e21_V_per_m2": -0.9, "asymmetry": 0.63, "isotope": "43Ca", "quadrupole_coupling_size_MHz": 0.889, "highest_NQR_line_MHz": 0.182}, "Ca2": {"Vzz_1e21_V_per_m2": -1.23, "asymmetry": 0.19, "isotope": "43Ca", "quadrupole_coupling_size_MHz": 1.22, "highest_NQR_line_MHz": 0.26}, "Mg1": {"Vzz_1e21_V_per_m2": -2.74, "asymmetry": 0.82, "isotope": "25Mg", "quadrupole_coupling_size_MHz": 13.2, "highest_NQR_line_MHz": 3.59}, "Mg2": {"Vzz_1e21_V_per_m2": 2.66, "asymmetry": 0.41, "isotope": "25Mg", "quadrupole_coupling_size_MHz": 12.8, "highest_NQR_line_MHz": 3.72}, "Mg3": {"Vzz_1e21_V_per_m2": -0.88, "asymmetry": 0.49, "isotope": "25Mg", "quadrupole_coupling_size_MHz": 4.22, "highest_NQR_line_MHz": 1.21}, "Mg4": {"Vzz_1e21_V_per_m2": 0.81, "asymmetry": 0.76, "isotope": "25Mg", "quadrupole_coupling_size_MHz": 3.91, "highest_NQR_line_MHz": 1.08}, "Mg5": {"Vzz_1e21_V_per_m2": 1.18, "asymmetry": 0.84, "isotope": "25Mg", "quadrupole_coupling_size_MHz": 5.66, "highest_NQR_line_MHz": 1.54}, "Pt1": {"Vzz_1e21_V_per_m2": -3.6, "asymmetry": 0.73, "Vzz_axis": "towards a neighbouring Mg"}, "Pt2": {"Vzz_1e21_V_per_m2": -6.94, "asymmetry": 0.37, "Vzz_axis": "towards a neighbouring Mg"}, "Pt3": {"Vzz_1e21_V_per_m2": -9.67, "asymmetry": 0.15, "Vzz_axis": "towards a neighbouring Mg"}}}, "structure": {"cell": {"a": 17.481, "b": 4.182, "c": 10.552, "beta": 105.77}, "sites": [["Ca", "2a", 0, 0, 0], ["Ca", "4i", 0.156, 0, 0.7045], ["Mg", "2d", 0, 0.5, 0.5], ["Mg", "4i", 0.0451, 0, 0.3352], ["Mg", "4i", 0.2174, 0, 0.3965], ["Mg", "4i", 0.3231, 0, 0.0339], ["Mg", "4i", 0.3767, 0, 0.7937], ["Pt", "4i", 0.1961, 0, 0.1364], ["Pt", "4i", 0.3631, 0, 0.5396], ["Pt", "4i", 0.4657, 0, 0.2166]], "relaxed_in": "r²SCAN", "starting_structure": "a calculated one from the Alexandria database"}, "ground_state": {"method": "r²SCAN", "program": "dft", "energy_above_hull_meV_per_atom": 77, "magnetic_order": "none"}, "notes_on_the_results": {"notes": ["At Pt1, a coarser mesh of k-points changes the gradient by 9%.", "By Löwdin's projections in the DFT code, Pt1's d orbitals hold 9.52 electrons, and dxy + dx²−y² − (dxz + dyz)/2 − dz² is +0.01, with z along the axis of Vzz; Pt2's d orbitals hold 9.52 electrons, and dxy + dx²−y² − (dxz + dyz)/2 − dz² is 0.00, with z along the axis of Vzz; Pt3's d orbitals hold 9.44 electrons, and dxy + dx²−y² − (dxz + dyz)/2 − dz² is 0.00, with z along the axis of Vzz. These counts move charge from anions to cations, so they compare only between sites with like neighbours, and to about 0.03 electron. A positive imbalance makes Vzz more positive, but uneven p orbitals, which aren't counted, often outweigh it.", "The gradient at Pt1, Pt2 and Pt3 is what is left of large parts that cancel.", "At Ca1, Ca2, Mg1, Mg2, Mg3, Mg4 and Mg5, a coarser mesh of k-points may change the gradient by up to a quarter, or by 0.04 × 10²¹ V/m² where it is small.", "We haven't compared a gradient at Pt1, Pt2 and Pt3 with measurement, so the known error doesn't cover it.", "Where the asymmetry is near 1, Vzz's sign and axis say little."]}, "run_times": {"this_property": ["r²SCAN single point with electric field gradients (18 atoms, 540 k-points): 1.9 min on 16 vCPUs (Intel Xeon).", "r²SCAN single point with electric field gradients on a coarser k-mesh as a check (18 atoms, 288 k-points): 2.8 min on 4 vCPUs (Intel Xeon).", "r²SCAN single point (18 atoms, 288 k-points): 49 s on 16 vCPUs (Intel Xeon).", "Together these used 54 vCPU-minutes."]}}